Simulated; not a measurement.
{"formula": "Ca2UMoO6", "space_group": "R3", "property": "band gap", "method": {"name": "HSE06, without phonons or spin–orbit coupling", "program": "dft", "known_error": "We have no test on such magnets, and in our tests on four magnetic dioxides of actinides HSE06 missed the measured gap by 0.3 eV on average."}, "notes": ["The least direct gap is taken within one spin.", "HSE06's band edges were sought on its k-mesh, at points where the ground state's bands lie at or near their edges, and where its own levels pointed to a narrower gap. So a place that symmetry doesn't fix is usually taken from those bands, and is only rough.", "Excitations within a partly filled d shell can absorb light far below this gap.", "Spin–orbit coupling, which is left out, splits a partly filled f shell, and may change this gap markedly.", "An atomic sphere holds only a third to three quarters of a 4d or 5d ion's spin.", "Coordinates of k are in the reciprocal axes of the conventional cell.", "The remaining notes are on the crystal's structure and ground state.", "The ground state's moments on uranium are the spins alone, without the orbital moments that spin–orbit coupling brings. The real moments on uranium, and their order, may be quite different, or they may vanish.", "The gap in r²SCAN+U may be too narrow, but a U on Mo or W can also open a gap in a crystal that is really a metal.", "r²SCAN+U can choose the wrong magnetic order, or give one to a crystal that really has none."], "caution": "Some of these results are doubtful; see the notes after them.", "values": {"band_gap_eV": 2.56, "gap_type": "indirect", "valence_top_at": "zone-boundary point k = (0, 0.5, 1)", "conduction_bottom_at": "zone-boundary point k = (0.5, 0, 0.5)", "least_direct_gap_eV": 2.66, "least_direct_gap_at": "near k = (0.64, −0.33, 0.43)", "band_gap_with_spin_orbit_eV": null, "sizes_of_the_largest_moments_within_atomic_spheres_μB": {"Mo": 1.7, "U": 0.97}}, "structure": {"cell": {"a": 5.739, "c": 14.499}, "sites": [["Ca", "3a", 0, 0, 0], ["Ca", "3a", 0, 0, 0.4994], ["U", "3a", 0, 0, 0.7214], ["Mo", "3a", 0, 0, 0.2201], ["O", "9b", 0.07, 0.3528, 0.7955], ["O", "9b", 0.0675, 0.7178, 0.2949]], "relaxed_in": "r²SCAN+U (U = 1 eV on uranium and 2.7 eV on Mo)", "starting_structure": "a calculated one from the Alexandria database"}, "ground_state": {"method": "r²SCAN+U", "program": "dft", "energy_above_hull_meV_per_atom": 23, "band_gap_eV": 2.35, "band_gap_with_spin_orbit_eV": 2.21, "magnetic_order": "ferromagnetic"}, "notes_on_the_results": {"notes": ["Both edges belong to the majority spin.", "HSE06 can hold up moments and open a false gap in a compound of a 4d or 5d metal that is really a metal, as many ruthenates and molybdates are.", "HSE06 with spin–orbit coupling isn't set up here for magnets. The change that the coupling makes in r²SCAN+U would leave a gap of 2.42 eV, but what it does to this partly filled shell there needn't hold in HSE06.", "The remaining notes are on the crystal's structure and ground state.", "The crystal lies 23 meV per atom above another structure of this formula, one from our own calculations in space group P2_1/c."]}, "run_times": {"this_property": ["HSE06 single point with band energies, 2 runs (10 atoms, 4×4×4 k-mesh, bands at 3 k-points, spin-polarised): 69 to 73 s each on 16 vCPUs (Intel Xeon).", "PBEsol+U single point, 2 runs (10 atoms, 16 k-points, spin-polarised): 6 to 7 s each on 4 vCPUs (Intel Xeon).", "PBEsol+U search for the lowest filling of the orbitals (10 atoms, 16 k-points, spin-polarised, light settings): 6 s on 4 vCPUs (Intel Xeon).", "Together these used 39 vCPU-minutes."]}}